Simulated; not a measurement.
{"formula": "Mn2Sb", "space_group": "P4/nmm", "property": "relaxed structure and ground state", "method": {"name": "revPBE+D3", "program": "dft", "in_general": "The crystal is relaxed with density functional theory in a plane-wave PAW code, using revPBE+D3, with spin. That is revPBE, a GGA functional, with the D3(BJ) correction for dispersion forces. DFT starts from a learned potential's guess (PET-MAD or PET-OMat) where that lies near the starting structure, and from the starting structure too where the guess goes far. A few collinear magnetic orders are tried wherever a moment survives, and the relaxation keeps the starting symmetry unless such an order lowers it. All this is at 0 K, for perfectly ordered crystals, without zero-point energy, spin–orbit coupling or a Hubbard U."}, "structure": {"origin_choice": 2, "cell": {"a": 3.847, "c": 6.315}, "sites": [["Mn", "2a", 0.75, 0.25, 0], ["Mn", "2c", 0.25, 0.25, 0.2783], ["Sb", "2c", 0.25, 0.25, 0.7018]], "relaxed_in": "revPBE+D3", "starting_structure": "a measured one from the Crystallography Open Database", "before_relaxation": {"space_group": "P4/nmm", "origin_choice": 2, "cell": {"a": 4.078, "c": 6.557}, "sites": [["Mn", "2a", 0.75, 0.25, 0], ["Mn", "2c", 0.25, 0.25, 0.2897], ["Sb", "2c", 0.25, 0.25, 0.7207]]}}, "values": {"volume_Å3_per_atom": 15.58, "density_g_per_cm3": 8.23, "formation_energy_eV_per_atom": -0.045, "band_gap_eV": 0.0, "magnetic_order": "ferrimagnetic", "net_spin_moment_μB_per_formula_unit": 1.32, "largest_atomic_spin_moment_μB": 3.18}, "measured": ["Measured at an unlisted temperature: a = 4.078 Å and c = 6.557 Å (Zeitschrift für Kristallographie 171, 23, 1985; COD 9008320). The relaxed volume is 14.3% smaller. In the measured cell, the relaxed fractional coordinates put every atom within 0.13 Å of its measured place."], "notes_on_the_results": {"notes": ["Relaxed Mn₂Sb: space group P4/nmm, 6 atoms in the primitive cell, 15.58 Å³ per atom, 8.23 g/cm³", "Neighbours: Mn1 has 8 Mn (4 at 2.61 and 4 at 2.72 Å) and 4 Sb at 2.69 Å [cuboctahedron]. Mn2 has 4 Mn at 2.61 Å and 5 Sb (1 at 2.67 and 4 at 2.72 Å). Sb has 9 Mn (1 at 2.67, 4 at 2.69 and 4 at 2.72 Å). The shortest Sb–Sb distance is 3.73 Å.", "Formation energy: −0.045 eV per atom, from antiferromagnetic γ-Mn (space group I4/mmm, not its usual form) and rhombohedral Sb (space group R-3m).", "Magnetism: ferrimagnetic, with a net moment of 1.32 μB per formula unit (μ₀M = 0.330 T). Spins are opposed in all of the Mn1–Mn2 pairs at 2.61 Å and in none of the Mn1–Mn1 pairs at 2.72 Å. The moments within atomic spheres, whose radii are about 0.4 of each atom's shortest bond and so grow with it, are Mn1 −1.96, Mn2 3.18 μB.", "This is the lowest state found from 19 collinear starts. On the structure relaxed from parallel spins, rougher runs with fewer k-points give the states these energies in meV per Mn, by the share of pairs that are opposed: this order (all of Mn1–Mn2 at 2.68 Å, none of Mn2–Mn2 at 3.77 Å and all of Mn1–Mn2 at 4.87 Å), −115; all of Mn1–Mn2 at 2.68 Å, all of Mn2–Mn2 at 3.77 Å and none of Mn1–Mn2 at 4.87 Å, −86; half of Mn1–Mn2 at 2.68 Å, all of Mn2–Mn2 at 3.77 Å and half of Mn1–Mn2 at 4.87 Å, −24; parallel, 0. With each relaxed and with the full k-points, this state lies 128 meV per Mn below parallel spins. The list leaves out further states, from −23 up.", "Band gap (revPBE+D3): none, so it is a metal. The density of states at the Fermi level, averaged over about 0.1 eV, is 0.73 per eV per atom. Its spin polarisation is 28%, in favour of the majority spin."]}, "run_times": {"this_calculation": ["revPBE+D3 single point, 23 runs (spin-polarised): from 4 s (6 atoms, 96 k-points) to 13 s (12 atoms, 200 k-points, light settings) on 4 vCPUs (AMD EPYC), summing to 3.0 min.", "revPBE+D3 single point, 2 runs (12 atoms, 250 k-points, spin-polarised, light settings): 10 s each on 16 vCPUs.", "revPBE+D3 relaxation, 4 runs (6 atoms, spin-polarised): from 11 s (384 k-points, 7 steps) to 56 s (384 k-points, 12 steps) on 4 vCPUs (AMD EPYC), summing to 1.8 min.", "revPBE+D3 single point (6 atoms, 384 k-points, spin-polarised, light settings): 63 s on 4 vCPUs (AMD EPYC).", "revPBE+D3 single point with band energies (6 atoms, 968 k-points, bands at 233 k-points, spin-polarised): 14 s on 4 vCPUs (AMD EPYC).", "s-dftd3, D3 dispersion energies at several volumes (6 atoms): 1 s on 4 vCPUs (AMD EPYC).", "Together these used 30 vCPU-minutes."]}}